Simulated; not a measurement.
{"material": "amorphous Ta₈₄Ge₁₆ oxide", "family": "optical oxide films and glasses", "design": {"base": "Ta", "second": "Ge", "second_percent": 16, "third": null, "third_percent": 0, "fourth": null, "fourth_percent": 0}, "nominal_atomic_percent": {"Ge": 4.68, "O": 70.76, "Ta": 24.56}, "method": "One cell of this glass, which learned potentials quenched from the melt and DFT then relaxed. One cell's values scatter about the glass's. Springs kept the hot anions from pairing. So fast a quench leaves more disorder than a real glass has, and the composition may really crystallise or unmix. VASP then calculated the cells in r²SCAN+rVV10 at one k-point, without spin. A cell counts as relaxed if no force is over 0.15 eV/Å. A learned potential proposes how the ions follow a strain or a field, and directions in which it slides are pinned. That can leave one cell's modulus a fifth too high. The moduli are Voigt's averages, an upper bound. Neighbours are counted within 1.32 times the cation's usual distance to its three nearest anions, and their means are over the cations. The mean bond length averages each kind of bond's median. The formation energy is from the elements' crystals and molecules, whose runs had their own cutoff and k-meshes, with no correction. The electrons' responses are plain r²SCAN's. The spectrum is of independent electrons on a finer mesh, with the empty bands raised by HSE06's shift. Tauc's line is fitted where α is 30,000 to 200,000 per cm, and no gap is given where it ends well below the cells' lowest transitions. The index is at 633 nm, from ε∞ in a finite field, with that spectrum's dispersion.", "check_against_measurements": {"summary": "Against measurements on dense films and bulk glasses of oxides and oxynitrides, this method's mean error, and its root-mean-square error in a change, were: density 1% low and 5% (45 cases); Young's modulus 18% low and 21% (29 cases); index 1% high and 3% (34 cases); dielectric constant κ 3% low and 37% (76 cases); Tauc gap 13% low and 23% (31 cases, and 1 with no value). Over amorphous materials of all sorts, they were 1% high and 2% for 50 bond lengths, and 1% high and 13% for 53 coordination numbers. No formation energy or thermal conductivity was compared.", "properties": {"density": {"bar": "met", "least_change_taken_as_resolved": "12%"}, "Young's modulus": {"bar": "missed, with an error in a change of 21% (23% among films), against a bar of 11% and 64% for predicting no change", "least_change_taken_as_resolved": "26%"}, "refractive index": {"bar": "missed, with an error in a change of 4.1% among films, against a bar of 3.5% and 19% for predicting no change", "least_change_taken_as_resolved": "7%"}, "dielectric constant κ": {"bar": "missed, with an error in a change of 37% (45% among films), against a bar of 15% and 90% for predicting no change", "least_change_taken_as_resolved": "57%"}, "Tauc gap": {"bar": "missed, with an error in a change of 23%, against a bar of 9% and 39% for predicting no change", "least_change_taken_as_resolved": "26%"}, "mean bond length": {"bar": "missed, with an error in a change of 2.7% among films, against a bar of 2% and 22% for predicting no change", "least_change_taken_as_resolved": "4%"}, "mean coordination number": {"bar": "missed, with an error in a change of 13% (15% among films), against a bar of 10% and 69% for predicting no change", "least_change_taken_as_resolved": "17%"}}}, "atoms_in_the_cell": {"Ge": 4, "O": 68, "Ta": 24}, "density_g_per_cm3": 6.891, "youngs_modulus_gpa": 83.679, "mean_coordination": 5.393, "mean_bond_length_angstrom": 1.934, "formation_energy_ev_per_atom": -2.858, "static_dielectric_constant": 18.002, "refractive_index": 2.037, "tauc_gap_ev": 4.698, "bulk_modulus_gpa": 54.493, "shear_modulus_gpa": 33.631, "electronic_dielectric_constant": 3.99, "hse06_gap_between_levels_at_gamma_ev": 4.669, "failures": [], "structure_from_the_learned_potential": {"cubic_cell_side_angstrom": 11.23, "positions_angstrom": {"Ge": [[9.808, 10.556, 3.337], [7.63, 1.577, 10.921], [3.268, 7.442, 3.23], [7.804, 1.86, 6.079]], "O": [[8.917, 5.498, 6.04], [4.143, 9.427, 6.523], [10.22, 9.866, 4.923], [5.807, 4.801, 3.705], [7.975, 3.168, 10.248], [9.539, 10.099, 8.178], [0.329, 3.292, 7.724], [4.63, 6.756, 9.864], [1.32, 1.317, 3.67], [2.444, 7.712, 8.21], [9.251, 0.901, 3.712], [7.319, 2.262, 4.442], [0.202, 5.741, 6.598], [1.457, 9.162, 10.137], [6.409, 4.105, 6.471], [7.33, 6.868, 2.623], [0.511, 9.632, 7.483], [8.574, 0.309, 6.575], [5.115, 7.138, 7.24], [2.148, 6.139, 3.527], [0.197, 5.625, 10.663], [9.149, 2.902, 6.465], [8.599, 9.562, 2.632], [3.283, 4.513, 0.19], [5.989, 1.159, 0.192], [2.972, 2.409, 7.135], [0.072, 10.414, 2.461], [10.513, 3.027, 2.947], [1.937, 10.39, 5.179], [6.675, 3.103, 2.169], [7.902, 0.448, 9.609], [4.405, 7.153, 1.937], [0.277, 0.985, 6.53], [3.655, 11.167, 10.906], [8.731, 4.324, 1.279], [10.672, 7.825, 9.434], [4.692, 2.599, 5.318], [3.106, 5.415, 6.447], [3.015, 0.102, 2.097], [9.403, 4.877, 8.721], [6.202, 9.148, 4.016], [5.676, 10.297, 8.889], [10.815, 3.254, 10.651], [6.84, 6.915, 5.369], [8.795, 6.304, 10.824], [1.12, 4.107, 4.702], [6.459, 1.58, 7.159], [7.506, 8.498, 0.478], [1.993, 2.58, 9.699], [4.232, 7.544, 4.651], [5.891, 5.374, 0.674], [2.358, 7.093, 0.15], [2.383, 8.895, 2.93], [2.672, 11.064, 8.011], [3.338, 3.218, 3.015], [7.738, 8.644, 8.985], [1.289, 3.57, 1.318], [0.351, 0.535, 9.213], [8.332, 4.47, 3.681], [8.581, 1.518, 1.193], [4.651, 4.407, 8.313], [1.711, 7.785, 5.638], [9.864, 9.71, 10.905], [4.728, 1.778, 8.872], [5.545, 9.771, 1.534], [2.172, 5.461, 9.233], [5.237, 1.111, 2.868], [6.837, 9.579, 6.615]], "Ta": [[1.675, 5.837, 5.417], [10.411, 10.764, 6.548], [9.388, 4.422, 10.628], [1.246, 3.076, 3.14], [6.984, 8.693, 2.361], [2.302, 9.223, 6.675], [7.508, 10.392, 8.175], [5.609, 8.358, 5.715], [8.689, 2.561, 2.826], [1.451, 4.067, 10.722], [4.156, 0.07, 9.146], [5.082, 2.896, 3.539], [4.906, 2.874, 7.233], [4.099, 6.155, 0.31], [10.096, 4.445, 7.098], [11.149, 9.973, 9.525], [1.767, 10.649, 3.284], [1.267, 7.155, 9.841], [1.411, 1.818, 8.01], [8.795, 8.13, 10.424], [7.087, 5.028, 2.044], [3.887, 6.15, 8.168], [4.779, 0.171, 1.293], [7.274, 5.141, 5.209]]}}, "structure_relaxed_by_dft": {"cubic_cell_side_angstrom": 11.13, "positions_angstrom": {"Ge": [[9.638, 10.392, 3.236], [7.568, 1.586, 10.845], [3.305, 7.598, 3.361], [7.735, 1.849, 5.986]], "O": [[8.828, 5.636, 6.056], [4.208, 9.485, 7.01], [10.171, 9.674, 4.767], [5.763, 4.701, 3.693], [7.876, 3.181, 10.201], [9.552, 9.994, 8.045], [0.205, 3.163, 7.695], [4.57, 6.7, 9.879], [1.317, 1.32, 3.691], [2.454, 7.553, 8.1], [9.217, 0.85, 3.73], [7.164, 2.08, 4.332], [0.286, 5.683, 6.796], [1.514, 9.064, 9.982], [6.402, 3.941, 6.39], [7.322, 6.773, 2.685], [0.577, 9.486, 7.319], [8.606, 0.344, 6.487], [5.163, 7.101, 7.304], [2.356, 6.164, 3.599], [0.195, 5.546, 10.563], [9.047, 2.984, 6.162], [8.315, 9.496, 2.61], [3.319, 4.51, 0.282], [5.885, 1.181, 0.068], [2.904, 2.537, 7.045], [11.112, 10.339, 2.289], [10.432, 2.957, 2.929], [2.08, 10.3, 4.949], [6.607, 3.022, 2.129], [8.043, 0.495, 9.554], [4.554, 7.221, 2.152], [0.325, 0.959, 6.386], [3.681, 10.691, 10.5], [8.698, 4.221, 1.329], [10.603, 7.733, 9.334], [4.723, 2.311, 5.324], [3.151, 5.452, 6.385], [2.72, 0.272, 1.648], [9.262, 4.771, 8.656], [5.961, 8.989, 4.01], [5.887, 10.196, 8.905], [10.762, 3.178, 10.616], [6.548, 6.825, 5.283], [8.745, 6.24, 10.813], [0.905, 4.261, 4.653], [6.52, 1.467, 7.202], [7.298, 8.378, 0.453], [2.032, 2.532, 9.637], [3.777, 8.115, 5.02], [5.861, 5.398, 0.714], [2.322, 7.039, 0.218], [2.418, 8.931, 2.716], [2.48, 11.032, 7.677], [3.281, 3.256, 3.205], [7.788, 8.582, 8.846], [1.328, 3.589, 1.384], [0.369, 0.52, 9.165], [8.264, 4.355, 3.724], [8.5, 1.409, 1.21], [4.668, 4.289, 8.276], [1.358, 7.756, 5.555], [9.788, 9.602, 10.826], [4.55, 1.434, 8.616], [5.358, 9.729, 1.502], [2.198, 5.349, 9.193], [4.94, 1.094, 2.677], [6.858, 9.588, 6.503]], "Ta": [[1.642, 5.88, 5.445], [10.395, 10.619, 6.379], [9.352, 4.388, 10.57], [1.24, 3.115, 3.184], [6.722, 8.536, 2.332], [2.336, 9.186, 6.421], [7.579, 10.443, 8.102], [5.599, 8.378, 5.844], [8.616, 2.481, 2.821], [1.484, 4.011, 10.654], [4.117, 10.778, 8.711], [5.06, 2.774, 3.548], [4.852, 2.733, 7.202], [4.061, 6.176, 0.457], [10.01, 4.43, 7.036], [11.066, 9.862, 9.422], [1.699, 10.672, 3.013], [1.28, 7.085, 9.723], [1.42, 1.764, 7.938], [8.678, 8.065, 10.364], [7.041, 4.953, 2.063], [3.902, 6.052, 8.154], [4.596, 0.168, 1.022], [7.243, 5.097, 5.217]]}}, "run_times": ["melt and quench on the learned potential PET-MAD-S 1.6 (with VASP's single points, to correct its pressure), 6 runs (96 to 99 atoms): 6,689 to 11,452 s each on 4 vCPUs (AMD EPYC).", "r²SCAN+rVV10 relaxation in VASP, 6 runs (96 to 99 atoms): 842 to 6,859 s each on 16 vCPUs (AMD EPYC, Intel Xeon).", "r²SCAN response to a field in VASP, 4 runs (96 to 99 atoms): 2,569 to 4,632 s each on 16 vCPUs (AMD EPYC).", "r²SCAN+rVV10 force constants in VASP, 4 runs (96 to 99 atoms): 1,032 to 2,381 s each on 16 vCPUs (AMD EPYC, Intel Xeon).", "r²SCAN+rVV10 elastic constants in VASP, 6 runs (96 to 99 atoms): 1,459 to 3,441 s each on 16 vCPUs (AMD EPYC).", "HSE06 levels in VASP, 4 runs (96 to 99 atoms): 223 to 355 s each on 16 vCPUs (AMD EPYC, Intel Xeon).", "r²SCAN optical spectrum in VASP, 4 runs (96 to 99 atoms): 600 to 1,031 s each on 16 vCPUs (Intel Xeon).", "r²SCAN response to a field in VASP (again, by damped steps, as the Born charges had missed their sum rule), 2 runs (96 to 99 atoms): 2,275 to 2,543 s each on 16 vCPUs (Intel Xeon)."]}